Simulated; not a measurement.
{"formula": "Zr5Nb", "space_group": "Cmmm", "property": "Bader charges", "method": {"name": "r²SCAN, with Bader's analysis of the density", "program": "our DFT code", "known_error": "In our tests on over 100 crystals, our DFT code's and VASP's mean charges of an element differed by 0.01 e in the median, and by about 0.3 e at most, in perchlorates, where our DFT code's match a calculation with all the electrons."}, "notes": ["Sites are numbered by element in the order of the structure's list, and are given only where an element's atoms differ by 0.05 e or more.", "A Bader charge is not an oxidation state: in a salt it's usually smaller, and in an alloy it also counts how the atoms share the space.", "Our own script averages the atoms' charges, and gives any maximum of the density on a bond between two like atoms of a non-metal or metalloid to those atoms.", "Electrons between the atoms, as in an electride, count as an atom's unless the density has a maximum there."], "structure": {"cell": {"a": 5.033, "b": 15.35, "c": 3.469}, "sites": [["Zr", "2a", 0, 0, 0], ["Zr", "4i", 0, 0.3545, 0], ["Zr", "4j", 0, 0.1776, 0.5], ["Nb", "2c", 0.5, 0, 0.5]], "relaxed_in": "r²SCAN", "starting_structure": "a calculated one from the Alexandria database"}, "values": {"mean_charges_e": {"Zr": 0.23, "Nb": -1.13}, "charges_of_unlike_sites_e": {"Zr1": 0.65, "Zr2": 0.11, "Zr3": 0.13}, "mean_basin_volumes_Å3": {"Zr": 21.7, "Nb": 25.5}}, "ground_state": {"method": "r²SCAN", "program": "our DFT code", "energy_above_hull_meV_per_atom": 103, "magnetic_order": "none"}, "run_times": {"this_property": ["Our DFT code, r²SCAN single point with Bader charges (6 atoms, 640 k-points): 25 s on 4 vCPUs (AMD EPYC)."]}}